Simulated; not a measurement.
{"material": "Rh(001) on BiOCl(001) (matlockite structure)", "family": "metal films on oxides and halides", "design": {"metal": "Rh(001)", "substrate": "BiOCl(001)"}, "interface": "Rh(001) on BiOCl(001) (matlockite structure)", "metal_structure": "fcc", "model": "A clean film on a clean face, at 0 K. It is strained to a common cell with at least six of its atoms to a layer, and never to a smaller one or a multiple of that, even where the two lattices match, so it usually meets the face at many different sites. The work of adhesion is the work to part them, or twice the metal's surface energy if that is less. The contact angle follows from it by the Young–Dupré equation.", "method": "r²SCAN+rVV10 with PAW at 450 eV, in the DFT code. The learned potential PET-MAD searched for the face's reconstruction and the film's placing, and DFT relaxed the lowest that it found, with the ceramic's lower half held and the film's outer layers rigid. There is no dipole correction. Each material's crystal and surface energy, and an insulator's band edges, were calculated once beforehand, and aren't among this design's timed runs.", "check_against_measurements": {"summary": "The work of adhesion was compared with published wetting, mostly read at second hand (Harding 1970, Ogino 1973, Li 1992, Gladkikh 2015, and others). Nearly all is of liquid drops, whose works were divided by 0.78, the median ratio of the liquids' measured tensions to the calculated surface energies. On 46 pairs, changes were 0.73 J/m² off, against 0.84 for predicting none, but changes of substrate alone were no better than predicting none, and Fe, Co and Ni on silica came out about 1 J/m² too low. So the least change is supported only for a change of metal. A single contact angle, fitted to all pairs, does better, at 0.60. Pairs that reacted in the laboratory were left out, though some are allowed here, such as Ti on MgO. The angle was not scored, and the height and the barrier are unchecked. Three pairs that were found later, on Y₂O₃ and BaTiO₃, were missed by 0.4 to 0.6 J/m², and leave those figures nearly as they are. Only 16 of the listed crystals were compared, so the rest are unchecked, as are films of Sb, Bi and compounds.", "properties": {"work of adhesion": {"bar": "missed, with an error in a change of 0.73 J/m² where at most 0.45 was allowed, and 73% of signs right where 80% were needed", "least_change_taken_as_resolved": "0.8 J/m²"}}, "failed": {"a work of adhesion's change between two substrates": "an error in a change of 0.68 J/m², against a bar of 0.45 and 0.60 for predicting no change"}}, "known_limit": "The work to part is the strained film's, while the metal's surface energy is the unstrained one. The contact angle, the cap on the work of adhesion and any interface energy therefore mix the two, and may be biased where the strain changes the film's area by over 5%, as it does in this cell. The size of that bias wasn't calculated.", "warnings": ["A barrier below about 1 eV may be no barrier at all, since r²SCAN's Fermi level stops near its own conduction edge, which lies up to 0.8 eV below HSE06's.", "There is no spin–orbit coupling, which weakens the bonds of metallic bismuth, and lowers the conduction edge of a compound of lead or bismuth."], "work_of_adhesion_J_per_m2": 0.82, "work_to_part_J_per_m2": 0.82, "work_to_part_before_sides_relax_J_per_m2": 0.87, "work_to_part_by_PET_MAD_J_per_m2": 0.42, "given_back_as_sides_relax_J_per_m2": {"film": 0.02, "ceramic": 0.03}, "contact_angle_degrees": 137, "metal_surface_energy_J_per_m2": 3.08, "ceramic_surface_energy_mean_of_both_faces_J_per_m2": 0.21, "first_layer_above_highest_ceramic_atom_angstrom": 2.11, "first_layer_to_nearest_ceramic_atom": {"Rh–Cl": {"least_angstrom": 2.35, "mean_angstrom": 2.69, "film_atoms": 10, "film_atoms_near_the_least": 7, "near_means_within_angstrom": 0.35}, "Rh–Bi": {"least_angstrom": 3.54, "mean_angstrom": 3.87, "film_atoms": 10, "film_atoms_near_the_least": 7, "near_means_within_angstrom": 0.35}, "Rh–O": {"least_angstrom": 4.83, "mean_angstrom": 4.92, "film_atoms": 10, "film_atoms_near_the_least": 10, "near_means_within_angstrom": 0.35}}, "in_the_top_angstrom_of_a_cell_of_the_bare_face": "1 Cl", "area_angstrom2": 75.5, "film_principal_strains": [0.026, 0.026], "angle_as_laid_between_film_shortest_in_plane_bond_and_face_shortest_repeat_degrees": 8.1, "k_mesh": [3, 3, 1], "electron_barrier_with_HSE06_edges_eV": 0.13, "ceramic_HSE06_gap_on_its_mesh_eV": 3.64, "barrier_range_over_the_middle_atoms_eV": 0.17, "barrier_definition": "The bulk's HSE06 conduction edge, lined up on the electrostatic potential at the slab's middle atoms, less the slab's r²SCAN+rVV10 Fermi level. The range is the span of those atoms' line-ups. That span is between single sites of a thin, relaxed slab, and isn't the mean's error. In 173 test designs the innermost atoms alone moved the mean by at most about 0.25 eV.", "bulk_HSE06_and_r2SCAN_edges_seconds_on_16_CPUs": 21, "crystals": ["BiOCl is indexed in P4/nmm, with a = 3.887 Å, c = 7.375 Å, as DFT relaxed it. It started from the Crystallography Open Database's entry 4509949, which PET-MAD relaxed first."], "structure_relaxed_by_PET_MAD": {"cell_angstrom": [[3.887, 7.774, 0.0], [-7.774, 3.887, 0.0], [0.0, 0.0, 31.488]], "elements": ["Cl", "Cl", "Cl", "Cl", "Cl", "Bi", "Bi", "Bi", "Bi", "Bi", "O", "O", "O", "O", "O", "O", "O", "O", "O", "O", "Bi", "Bi", "Bi", "Bi", "Bi", "Cl", "Cl", "Cl", "Cl", "Cl", "Cl", "Cl", "Cl", "Cl", "Cl", "Bi", "Bi", "Bi", "Bi", "Bi", "O", "O", "O", "O", "O", "O", "O", "O", "O", "O", "Bi", "Bi", "Bi", "Bi", "Bi", "Cl", "Cl", "Cl", "Cl", "Cl", "Rh", "Rh", "Rh", "Rh", "Rh", "Rh", "Rh", "Rh", "Rh", "Rh", "Rh", "Rh", "Rh", "Rh", "Rh", "Rh", "Rh", "Rh", "Rh", "Rh", "Rh", "Rh", "Rh", "Rh", "Rh", "Rh", "Rh", "Rh", "Rh", "Rh", "Rh", "Rh", "Rh", "Rh", "Rh", "Rh", "Rh", "Rh", "Rh", "Rh"], "positions_angstrom": [[-1.946, 3.884, 5.5], [-1.946, 7.771, 5.5], [-5.833, 3.884, 5.5], [1.941, 3.884, 5.5], [1.941, 7.771, 5.5], [-3.888, 5.828, 6.869], [-3.888, 9.715, 6.869], [-0.002, 1.941, 6.869], [-0.002, 5.828, 6.869], [-0.002, 9.715, 6.869], [-3.888, 3.884, 8.122], [-3.888, 7.771, 8.122], [3.885, 7.771, 8.122], [-0.002, 3.884, 8.122], [-0.002, 7.771, 8.122], [-1.945, 5.828, 8.122], [-1.945, 9.715, 8.122], [-5.832, 5.828, 8.122], [1.942, 5.828, 8.122], [-1.945, 1.941, 8.122], [-1.946, 3.884, 9.376], [-1.946, 7.771, 9.376], [-5.833, 3.884, 9.376], [1.941, 3.884, 9.376], [1.941, 7.771, 9.376], [-3.887, 5.83, 10.712], [-3.887, 9.717, 10.712], [-0.0, 1.943, 10.712], [0.0, 5.83, 10.712], [-3.887, 1.943, 10.712], [-1.945, 3.888, 13.03], [-1.939, 7.772, 13.033], [-5.825, 3.878, 13.03], [1.949, 3.889, 13.029], [1.939, 7.768, 13.031], [-3.887, 5.834, 14.29], [-3.884, 9.716, 14.292], [-0.001, 1.941, 14.282], [-0.005, 5.829, 14.292], [0.002, 9.712, 14.294], [-3.884, 3.884, 15.585], [-3.874, 7.776, 15.606], [3.886, 7.766, 15.583], [0.001, 3.888, 15.575], [-0.004, 7.772, 15.618], [-1.941, 5.839, 15.61], [-1.939, 9.708, 15.612], [-5.826, 5.827, 15.572], [1.946, 5.832, 15.589], [-1.947, 1.94, 15.587], [-1.944, 3.886, 16.802], [-1.941, 7.775, 16.827], [-5.824, 3.89, 16.798], [1.943, 3.888, 16.799], [1.946, 7.768, 16.805], [-3.918, 5.787, 18.222], [-3.934, 9.725, 18.286], [0.014, 1.943, 18.107], [0.059, 5.779, 18.27], [0.019, 9.793, 18.314], [-0.988, 13.257, 20.435], [-1.379, 10.554, 20.451], [-1.762, 7.823, 20.498], [1.745, 12.877, 20.474], [-3.696, 13.664, 20.438], [-4.097, 10.956, 20.44], [-4.476, 8.209, 20.452], [1.369, 10.173, 20.445], [-6.799, 11.335, 20.469], [-3.296, 16.373, 20.436], [0.564, 14.456, 22.27], [0.187, 11.723, 22.27], [-0.197, 8.99, 22.272], [-0.603, 6.273, 22.273], [-2.162, 14.858, 22.224], [-2.505, 12.113, 22.222], [-2.913, 9.394, 22.27], [-4.894, 15.198, 22.239], [-5.244, 12.466, 22.239], [-5.65, 9.774, 22.271], [-0.982, 13.273, 24.094], [-1.37, 10.552, 24.094], [-1.759, 7.831, 24.094], [1.739, 12.884, 24.094], [-3.702, 13.662, 24.094], [-4.091, 10.941, 24.094], [-4.48, 8.22, 24.094], [1.35, 10.164, 24.094], [-6.812, 11.33, 24.094], [-3.314, 16.382, 24.094], [0.573, 14.439, 25.988], [0.184, 11.718, 25.988], [-0.204, 8.998, 25.988], [-0.593, 6.277, 25.988], [-2.148, 14.828, 25.988], [-2.536, 12.107, 25.988], [-2.925, 9.386, 25.988], [-4.868, 15.216, 25.988], [-5.257, 12.496, 25.988], [-5.646, 9.775, 25.988]]}, "structure_relaxed_by_DFT": {"cell_angstrom": [[3.887, 7.774, 0.0], [-7.774, 3.887, 0.0], [0.0, 0.0, 31.488]], "elements": ["Cl", "Cl", "Cl", "Cl", "Cl", "Bi", "Bi", "Bi", "Bi", "Bi", "O", "O", "O", "O", "O", "O", "O", "O", "O", "O", "Bi", "Bi", "Bi", "Bi", "Bi", "Cl", "Cl", "Cl", "Cl", "Cl", "Cl", "Cl", "Cl", "Cl", "Cl", "Bi", "Bi", "Bi", "Bi", "Bi", "O", "O", "O", "O", "O", "O", "O", "O", "O", "O", "Bi", "Bi", "Bi", "Bi", "Bi", "Cl", "Cl", "Cl", "Cl", "Cl", "Rh", "Rh", "Rh", "Rh", "Rh", "Rh", "Rh", "Rh", "Rh", "Rh", "Rh", "Rh", "Rh", "Rh", "Rh", "Rh", "Rh", "Rh", "Rh", "Rh", "Rh", "Rh", "Rh", "Rh", "Rh", "Rh", "Rh", "Rh", "Rh", "Rh", "Rh", "Rh", "Rh", "Rh", "Rh", "Rh", "Rh", "Rh", "Rh", "Rh"], "positions_angstrom": [[-1.946, 3.884, 5.5], [-1.946, 7.771, 5.5], [-5.833, 3.884, 5.5], [1.941, 3.884, 5.5], [1.941, 7.771, 5.5], [-3.888, 5.828, 6.869], [-3.888, 9.715, 6.869], [-0.002, 1.941, 6.869], [-0.002, 5.828, 6.869], [-0.002, 9.715, 6.869], [-3.888, 3.884, 8.122], [-3.888, 7.771, 8.122], [3.885, 7.771, 8.122], [-0.002, 3.884, 8.122], [-0.002, 7.771, 8.122], [-1.945, 5.828, 8.122], [-1.945, 9.715, 8.122], [-5.832, 5.828, 8.122], [1.942, 5.828, 8.122], [-1.945, 1.941, 8.122], [-1.946, 3.884, 9.376], [-1.946, 7.771, 9.376], [-5.833, 3.884, 9.376], [1.941, 3.884, 9.376], [1.941, 7.771, 9.376], [-3.887, 5.83, 10.712], [-3.887, 9.717, 10.712], [0.0, 1.943, 10.712], [0.0, 5.83, 10.712], [-3.887, 1.943, 10.712], [-1.943, 3.89, 13.018], [-1.937, 7.775, 13.021], [-5.825, 3.88, 13.017], [1.95, 3.889, 13.017], [1.94, 7.77, 13.018], [-3.879, 5.835, 14.356], [-3.878, 9.714, 14.364], [-0.002, 1.936, 14.339], [-0.003, 5.835, 14.361], [0.001, 9.711, 14.37], [-3.884, 3.886, 15.609], [-3.873, 7.776, 15.639], [3.883, 7.764, 15.612], [0.006, 3.886, 15.588], [-0.0, 7.776, 15.66], [-1.937, 5.84, 15.644], [-1.938, 9.713, 15.652], [-5.826, 5.82, 15.587], [1.946, 5.832, 15.612], [-1.947, 1.942, 15.614], [-1.938, 3.884, 16.858], [-1.94, 7.775, 16.913], [-5.822, 3.898, 16.861], [1.937, 3.882, 16.847], [1.952, 7.764, 16.875], [-3.911, 5.772, 18.188], [-3.972, 9.705, 18.268], [0.012, 1.944, 18.076], [0.087, 5.77, 18.233], [0.02, 9.852, 18.305], [-1.014, 13.265, 20.394], [-1.401, 10.562, 20.401], [-1.77, 7.821, 20.451], [1.746, 12.876, 20.443], [-3.696, 13.667, 20.417], [-4.101, 10.989, 20.395], [-4.478, 8.198, 20.412], [1.394, 10.175, 20.402], [-6.798, 11.348, 20.426], [-3.302, 16.35, 20.396], [0.559, 14.454, 22.216], [0.189, 11.718, 22.216], [-0.194, 8.994, 22.208], [-0.597, 6.268, 22.211], [-2.156, 14.864, 22.201], [-2.498, 12.104, 22.201], [-2.916, 9.401, 22.212], [-4.9, 15.208, 22.215], [-5.256, 12.463, 22.215], [-5.643, 9.775, 22.214], [-0.981, 13.274, 24.057], [-1.37, 10.553, 24.057], [-1.758, 7.832, 24.057], [1.74, 12.885, 24.057], [-3.702, 13.662, 24.057], [-4.091, 10.942, 24.057], [-4.479, 8.221, 24.057], [1.351, 10.164, 24.057], [-6.811, 11.33, 24.057], [-3.313, 16.383, 24.057], [0.574, 14.44, 25.951], [0.185, 11.719, 25.951], [-0.204, 8.998, 25.951], [-0.592, 6.277, 25.951], [-2.147, 14.828, 25.951], [-2.536, 12.108, 25.951], [-2.925, 9.387, 25.951], [-4.868, 15.217, 25.951], [-5.257, 12.496, 25.951], [-5.645, 9.776, 25.951]]}, "notes_on_the_results": {"warnings": ["The ceramic itself would cleave for less than the work of adhesion, at 0.43 J/m²."]}, "run_times": ["search of a film's placings with PET-MAD (100 atoms): 50 s on 16 vCPUs (AMD EPYC).", "r²SCAN+rVV10 relaxation of a slab, 5 runs (40 to 100 atoms): 31 to 243 s each on 16 vCPUs (AMD EPYC, Intel Xeon).", "r²SCAN+rVV10 levels of a slab (100 atoms): 97 s on 16 vCPUs (AMD EPYC)."]}